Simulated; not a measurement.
{"formula": "C10H24CoN2O16S2", "space_group": "P-1", "property": "band gap", "method": {"name": "HSE06, without phonons or spin–orbit coupling", "program": "dft", "known_error": "In our tests on 44 magnetic insulators of 3d metals, HSE06 missed the measured gap, mostly an edge of absorption, by 0.7 eV on average, and was usually too wide."}, "notes": ["The least direct gap is taken within one spin.", "Excitations within a partly filled d shell can absorb light far below this gap.", "Coordinates of k are in the reciprocal axes of the conventional cell.", "The remaining notes are on the crystal's structure and ground state.", "r²SCAN+U+rVV10 can choose the wrong magnetic order, or give one to a crystal that really has none."], "caution": "The crystal's structure or ground state is in some doubt; see the notes after the results.", "structure": {"cell": {"a": 7.545, "b": 8.234, "c": 8.51, "alpha": 90.92, "beta": 108.77, "gamma": 105.33}, "sites": [["N", "2i", 0.467, 0.3576, 0.7333], ["H", "2i", 0.014, 0.322, 0.4827], ["H", "2i", 0.0013, 0.7158, 0.2389], ["H", "2i", 0.0622, 0.4534, 0.3622], ["H", "2i", 0.0618, 0.8056, 0.7804], ["H", "2i", 0.1599, 0.5559, 0.9076], ["H", "2i", 0.2014, 0.7462, 0.3863], ["H", "2i", 0.1412, 0.0612, 0.463], ["H", "2i", 0.2663, 0.9287, 0.885], ["H", "2i", 0.2963, 0.9866, 0.5733], ["H", "2i", 0.3559, 0.522, 0.5766], ["H", "2i", 0.3627, 0.2504, 0.6588], ["H", "2i", 0.4088, 0.7968, 0.1036], ["Co", "1a", 0, 0, 0], ["C", "2i", 0.2611, 0.3626, 0.0516], ["C", "2i", 0.2648, 0.5322, 0.0192], ["C", "2i", 0.4, 0.6665, 0.1258], ["C", "2i", 0.402, 0.346, 0.206], ["C", "2i", 0.4662, 0.5141, 0.6922], ["O", "2i", 0.0646, 0.3388, 0.3896], ["O", "2i", 0.0687, 0.6728, 0.3425], ["O", "2i", 0.1367, 0.8759, 0.8886], ["O", "2i", 0.142, 0.236, 0.9484], ["O", "2i", 0.2097, 0.0537, 0.5792], ["O", "2i", 0.2211, 0.0411, 0.2411], ["O", "2i", 0.4497, 0.8301, 0.5655], ["O", "2i", 0.503, 0.9211, 0.8553], ["S", "2i", 0.4211, 0.1445, 0.2612]], "relaxed_in": "r²SCAN+U+rVV10 (U = 2.3 eV on Co)", "starting_structure": "a measured one from the Crystallography Open Database"}, "values": {"band_gap_eV": 4.31, "gap_type": "between opposite spins", "valence_top_at": "zone-boundary point k = (0.5, 0, −0.5)", "conduction_bottom_at": "Γ", "least_direct_gap_eV": 4.33, "least_direct_gap_at": "zone-boundary point k = (0.5, 0, 0)", "sizes_of_the_largest_moments_within_atomic_spheres_μB": {"Co": 2.63}}, "ground_state": {"method": "r²SCAN+U+rVV10", "program": "dft", "energy_above_hull_meV_per_atom": 120, "band_gap_eV": 3.45, "magnetic_order": "ferromagnetic", "kind_of_order_is_decided_in_this_method": false}, "notes_on_the_results": {"notes": ["The valence top is in the minority spin, and the conduction bottom in the other.", "The remaining notes are on the crystal's structure and ground state.", "Its volume ends 7% smaller than in the measured structure from which it began. The calculation leaves out thermal and zero-point expansion.", "The magnetic order is undecided, since the lowest states are too close to rank with confidence. The spins lie 7.5 Å or more apart and hardly couple, so they would be paramagnetic at all but the lowest temperatures."]}, "run_times": {"this_property": ["HSE06 single point with band energies (55 atoms, 12 k-points, bands at 9 k-points, spin-polarised): 2.6 min on 16 vCPUs (Intel Xeon)."]}}